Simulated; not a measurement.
{"formula": "SbP5", "space_group": "Cm", "property": "lattice thermal conductivity", "of": {"temperature_K": 300}, "method": {"name": "the phonons' Boltzmann equation with three-phonon, four-phonon and isotope scattering, and wave-like tunnelling between branches, on forces from r²SCAN+rVV10", "program": "The DFT code, phono3py 4.13 and FourPhonon 1.3, with our own scripts for the force constants", "known_error": "In our test of r²SCAN+rVV10 near 300 K on 14 crystals of layers or chains, and none of molecules, it was typically a factor of 1.4 from the measured value, and mostly too high."}, "notes": ["Sb and P are ordered here on sites with like surroundings, over which a real sample may mix them at random. The conductivity is the ordered model's. Scattering by disorder is left out, so the disordered alloy's may be several times lower, above all where it mixes unlike masses.", "The conductivity is a mean over directions, for the perfect lattice as it is at 0 K, whether or not that survives to this temperature.", "The force constants were fitted to the forces in 244 randomly displaced supercells, with Born charges found by perturbation theory with r²SCAN.", "Across weak bonds the value is the least sure: in three layered crystals, other random supercells moved it by 11 to 24%, and the ratio of the best direction to the worst by up to 37%.", "The strongest bonds set the cubic forces' share, which says little of a loosely held atom.", "The carriers' medians are weighted by the heat that each mode carries, and that of the free path needn't be the product of the other two. These medians follow whichever modes still carry the heat, so more scattering can raise them.", "The carriers' speed along a direction is only its part that way, and the figures that name no direction are of the mean.", "Branches are counted from the lowest at each wavevector.", "The phonons' mesh has 2,090 wavevectors, and a listed mode's share of the heat is that of all its equivalent wavevectors together. The modes nearest Γ also stand for the longer waves that the mesh misses, so their shares, and those of the lowest frequencies, depend on the mesh.", "Tunnelling between branches is in the conductivity, and is left out of the shares of the heat and of the medians.", "The grains' walls are taken to scatter every phonon. The values by axis within one grain include tunnelling.", "An element's sites are numbered in the order in which the structure lists them.", "Wavevectors q are in the reciprocal axes of the conventional cell.", "The values leave out spin–orbit coupling.", "The remaining notes are on the crystal's structure and ground state.", "Without spin–orbit coupling, a narrow gap in r²SCAN+rVV10 of a compound of Sb, Te, Hg or Tl can be too wide as well as too narrow."], "structure": {"cell": {"a": 14.8, "b": 3.424, "c": 6.006, "beta": 113.41}, "sites": [["Sb", "2a", 0, 0, 0], ["P", "2a", 0.0287, 0, 0.5974], ["P", "2a", 0.32, 0, 0.1158], ["P", "2a", 0.3652, 0, 0.8025], ["P", "2a", 0.633, 0, 0.6382], ["P", "2a", 0.7139, 0, 0.0394]], "relaxed_in": "r²SCAN+rVV10", "starting_structure": "a calculated one from the Alexandria database"}, "values": {"conductivity_W_per_m_K": 6.9, "conductivity_by_axis_W_per_m_K": {"a": 2.9, "b": 17, "c": 1.1}, "principal_conductivities_W_per_m_K": [0.79, 2.9, 17], "isotopically_pure_conductivity_W_per_m_K": 6.9, "conductivity_in_100_nm_grains_W_per_m_K": 5.0, "conductivity_by_axis_within_one_100_nm_grain_W_per_m_K": {"a": 1.6, "b": 13, "c": 0.81}, "frequency_below_which_heat_is_carried_in_100_nm_grains_cm-1": {"50%": 98, "90%": 224}, "percent_of_heat_by_the_lowest_three_branches_in_100_nm_grains": 42, "lattice_thermal_diffusivity_mm2_per_s": 4.5, "isochoric_heat_capacity_MJ_per_m3_K": 1.54, "heat_carriers": {"median_free_path_nm": 25, "median_speed_km_per_s": 2.7, "median_lifetime_ps": 7.6, "percent_of_heat_capacity_that_carries_half_the_heat": 3.6}, "heat_carriers_along_the_best_direction": {"median_speed_km_per_s": 2.7, "median_lifetime_ps": 7.0, "percent_of_heat_capacity_that_carries_half_the_heat": 3.5}, "heat_carriers_along_the_worst_direction": {"median_speed_km_per_s": 0.74, "median_lifetime_ps": 7.4, "percent_of_heat_capacity_that_carries_half_the_heat": 2.2}, "frequency_below_which_heat_is_carried_cm-1": {"50%": 77, "90%": 199}, "percent_of_heat_by_frequency_cm-1": {"0 to 25": 12, "25 to 50": 24, "50 to 75": 12, "75 to 100": 12, "100 to 125": 12, "125 to 150": 6, "150 to 175": 7, "175 to 200": 6, "200 to 225": 2, "225 to 250": 2, "over 250": 5}, "percent_of_heat_by_branch": {"1": 9, "2": 21, "3": 23, "4": 8, "5": 8, "6": 11, "7 to 18": 21}, "modes_that_carry_the_most_heat": [{"branch": 3, "at": "q = (0, 1/19, 0)", "equivalent_wavevectors": 2, "frequency_cm-1": 34, "speed_km_per_s": 5.9, "lifetime_ps": 84, "percent_of_heat": 2.6}, {"branch": 3, "at": "q = (0, 1/19, 1/11)", "equivalent_wavevectors": 4, "frequency_cm-1": 35, "speed_km_per_s": 5.7, "lifetime_ps": 49, "percent_of_heat": 2.4}, {"branch": 3, "at": "q = (1/5, 1/19, −1/11)", "equivalent_wavevectors": 4, "frequency_cm-1": 39, "speed_km_per_s": 5.5, "lifetime_ps": 40, "percent_of_heat": 1.8}, {"branch": 2, "at": "q = (1/5, 1/19, 0)", "equivalent_wavevectors": 4, "frequency_cm-1": 19, "speed_km_per_s": 3.0, "lifetime_ps": 100, "percent_of_heat": 1.3}, {"branch": 3, "at": "q = (1/5, 0, 0)", "equivalent_wavevectors": 2, "frequency_cm-1": 18, "speed_km_per_s": 3.6, "lifetime_ps": 120, "percent_of_heat": 1.2}, {"branch": 2, "at": "q = (0, 1/19, 0)", "equivalent_wavevectors": 2, "frequency_cm-1": 17, "speed_km_per_s": 3.9, "lifetime_ps": 89, "percent_of_heat": 1.2}, {"branch": 3, "at": "q = (1/5, 1/19, 0)", "equivalent_wavevectors": 4, "frequency_cm-1": 41, "speed_km_per_s": 5.4, "lifetime_ps": 28, "percent_of_heat": 1.2}, {"branch": 2, "at": "q = (1/5, 0, −1/11)", "equivalent_wavevectors": 2, "frequency_cm-1": 16, "speed_km_per_s": 3.5, "lifetime_ps": 76, "percent_of_heat": 0.8}], "heat_capacity_weighted_anharmonic_linewidth_percent_of_frequency": 1.0, "cubic_forces_at_classical_thermal_displacements_percent_of_harmonic": 15, "four_phonon_percent_of_heat_carrying_phonons_scattering": 11, "tunnelling_percent_of_conductivity": 1}, "ground_state": {"method": "r²SCAN+rVV10", "program": "dft", "energy_above_hull_meV_per_atom": 100, "magnetic_order": "none"}, "notes_on_the_results": {"notes": ["The direction of the lowest principal value lies 1° from the normal to a and b.", "The conductivity would be 19% higher without four-phonon scattering, and 11% lower in the relaxation-time approximation.", "Our own correction for the longest sound waves, which phono3py's mesh samples poorly, gives 7% of the conductivity.", "By the fitted force constants, the lowest optical mode at Γ is 64 cm⁻¹, with 66% of its kinetic energy on P (23% on P4 and 21% on P5) and 34% on Sb; and the lowest mode of the waves that double the cell, at q = (0, 0, 1/2), is 23 cm⁻¹, with 64% of its kinetic energy on Sb and 36% on P (16% on P3). Under 40 cm⁻¹ the fit can be off by tens of cm⁻¹, and can hide a weak instability. A mode can be low because its atoms are heavy, so these shares needn't show which atom is held most loosely.", "A separate calculation of its harmonic spectrum, by frozen waves, found no imaginary mode at its own wavevectors."]}, "run_times": {"this_property": ["Drawing of randomly displaced supercells: 2 s on 4 vCPUs (AMD EPYC).", "r²SCAN+rVV10 single point, 122 runs: from 4 s (24 atoms, 15 k-points) to 14 s (30 atoms, 12 k-points) on 16 vCPUs, summing to 15 min.", "r²SCAN+rVV10 single point, 126 runs: from 8 s (18 atoms, 15 k-points) to 17 s (30 atoms, 2×2×2 k-mesh) on 4 vCPUs (AMD EPYC), summing to 24 min.", "r²SCAN DFPT permittivity and Born charges with their ground state (6 atoms, 200 k-points, 720-point k-mesh for the density and further k-points of its own for the field's response): 58 s on 16 vCPUs (AMD EPYC).", "phono3py and FourPhonon, phonon Boltzmann transport with three-phonon scattering and randomly sampled four-phonon processes, after a fit of force constants to given forces (6 atoms, 2,090 three-phonon q-points): 5.3 min on 16 vCPUs (AMD EPYC).", "Together these used 7.3 vCPU-hours."]}}